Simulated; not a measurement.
{"formula": "Li3CdF6", "space_group": "R3", "property": "band gap", "method": {"name": "HSE06, without phonons or spin–orbit coupling", "program": "The DFT code, with its own PAW data", "known_error": "We have no test on such magnets, and in our tests on 44 magnetic insulators of 3d metals HSE06 missed the measured gap by 0.7 eV on average."}, "notes": ["The remaining notes are on the crystal's structure and ground state.", "Without a U, r²SCAN can turn an insulating oxide or halide with moments into a metal.", "r²SCAN can give a metal moments that are too large, or that the real one lacks, and can choose the wrong order."], "caution": "The crystal's structure or ground state is in some doubt; see the notes after the results.", "values": {"band_gap_eV": 0.33, "gap_type": null, "least_direct_gap_eV": null, "sizes_of_the_largest_moments_within_atomic_spheres_μB": {"Cd": 0.2, "F": 0.16}}, "structure": {"cell": {"a": 5.145, "c": 13.858}, "sites": [["Li", "3a", 0, 0, 0], ["Li", "3a", 0, 0, 0.206], ["Li", "3a", 0, 0, 0.4994], ["Cd", "3a", 0, 0, 0.7056], ["F", "9b", 0.0104, 0.6909, 0.6012], ["F", "9b", 0.0259, 0.3097, 0.1053]], "relaxed_in": "r²SCAN", "starting_structure": "a calculated one from the Alexandria database"}, "ground_state": {"method": "r²SCAN", "program": "dft", "energy_above_hull_meV_per_atom": 90, "band_gap_eV": 0.0, "magnetic_order": "ferromagnetic"}, "notes_on_the_results": {"notes": ["By itself the majority spin has a gap of 8.25 eV, and the minority spin one of 0.33.", "The band edges were sought over the whole zone, but the least direct gap wasn't.", "HSE06's state is the lowest that the DFT code found in a search among other orbitals, spin states and valences, in the ground state's cell and magnetic order.", "It lies 6.9 meV per atom below the state that HSE06 reaches without a search, which has no gap.", "Its orbitals appear to be complex ones, which carry currents even without spin–orbit coupling, since the DFT code gave up the symmetry between k and −k for them.", "Exact exchange can favour those in a structure that is held symmetric, whereas a distortion might favour real orbitals, with another gap.", "The search can miss a lower state, and doesn't try orders of the charges or orbitals that need a larger cell.", "The gap is from a k-mesh of 196 points, and changes by under 1% on one of 600.", "The remaining notes are on the crystal's structure and ground state.", "The Cd ions lie on a symmetry axis and, by a rough count from the net moment, may have their d level partly filled. Uniform strains that split it led to no clearly lower state, but no run started from a Jahn–Teller distortion that alternates from ion to ion. So r²SCAN could have missed a gap that needs such a distortion, or an order of the orbitals or charges."]}, "run_times": {"this_property": ["HSE06 single point (10 atoms, 196 k-points, spin-polarised): 71 s on 16 vCPUs (Intel Xeon).", "HSE06 search for a lower state of the electrons (10 atoms, 196 k-points, spin-polarised): 15 min on 16 vCPUs (Intel Xeon).", "HSE06 single point with a search for the band edges (10 atoms, 196 k-points, spin-polarised): 7.4 min on 16 vCPUs (Intel Xeon).", "HSE06 single point with a search for the band edges, on a denser k-mesh (10 atoms, 600 k-points, spin-polarised): 21 min on 16 vCPUs (Intel Xeon).", "Together these used 12 vCPU-hours."]}}